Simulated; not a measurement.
{"property": "migration barrier of a dopant or an impurity", "host": "ZrSiO4", "host_structure": "zircon-type", "guest": "Ni", "defect": "interstitial Ni", "charge": 2, "unpaired_electrons": 2, "choice_of_charge": "A rough first look in r²SCAN tried the charges +2, +1 and 0. This one was taken as the lowest of those over part of the gap. It needn't be the stable one at a given Fermi level.", "definition": "The highest point of the lowest path that was found on which the guest can travel without end in at least one direction, counted from the defect's lowest form (a form is a relaxed local minimum), at a fixed charge and spin. As for diffusion in equilibrium, the path needn't pass through that form, though a guest that starts there has to get out of it first. The guest may take a host atom's site while that atom stays beside it (within 3.3 Å for the lowest form, unless the path has a lower one, and about 4.7 Å on the way, or 0.3 Å more in the larger cell). It leaves out the energy to form the defect, and any trapping at others.", "method": "Plane-wave PAW DFT in our DFT code, on the host's r²SCAN lattice, with the supercell fixed and all atoms free. Forms were relaxed from many starts and joined by climbing-image elastic bands, in r²SCAN at 420 eV, in 96 sites with one mean-value k-point. The search then went on from its low forms and hops in 324 sites with the Γ point. In all it took 77 relaxations and 39 bands in r²SCAN. r²SCAN's barrier is from single points on the deciding structures, at 520 eV with one mean-value k-point. HSE06's adds to each of those the change from r²SCAN to HSE06 in the 96-site cell, where both relaxed the forms and the bands. HSE06 had no search of its own. The number of unpaired electrons was held, and a path on which it changes could be lower. A charged cell has a uniform background, and no correction, which would nearly cancel in a barrier. There is no zero-point, thermal, spin–orbit or added dispersion term.", "known_errors": "Against measured barriers of interstitials, r²SCAN missed 13 in covalent semiconductors, mostly silicon, by 0.11 eV on average (at worst 0.75 too low); 5 of H, Li and He in TiO₂, SnO₂ and In₂O₃ by 0.42 eV on average (at worst 1.15 too low); and 10 loosely measured ones, most in nitrides, by 0.43 eV on average (at worst 1.15 too low). HSE06 did about as well. None was of a halogen or in HfO₂, ZrO₂ or Al₂O₃, and a measured barrier can include trapping or be along a harder direction. The search can miss a lower form or path. A second one, with other random starts and twice the effort, moved 3 of 97 barriers by over 0.1 eV. VASP, on the same structures, came within 0.02 eV of 18 r²SCAN barriers of closed-shell defects in hosts with a gap, on average, and 0.11 at worst.", "migration_barrier_eV": {"r2SCAN": 0.79, "HSE06": 0.74}, "r2SCAN_barrier_is_for_travel": "along [0 0 1]", "directions": {"about": "These are r²SCAN's as relaxed, and those by extent count from form A. Directions and planes are in the conventional cell, and stand for their equivalents, which together may span more dimensions than one path does. All but the lowest had a lighter search, and so are upper bounds.", "r2SCAN_barriers_by_extent_of_travel_eV": {"along [0 0 1]": 0.79, "in all three dimensions": 2.48}}, "path": {"about": "Structures and energies here are r²SCAN's as relaxed, before the final single points, and energies count from form A. A letter stands for all of a form's copies by symmetry, and a hop may be taken either way. Up to five of the lowest forms are listed, with those on the path. Other atoms than those named may lie well off their sites.", "forms": {"A": {"r2SCAN_energy_eV": 0.0, "is": "Ni between the sites. Nearest to the guest are 6 O at 1.93 to 2.13 Å."}, "B": {"r2SCAN_energy_eV": 2.31, "is": "Ni between the sites. Nearest to the guest are 6 O at 1.92 to 2.08 Å and 2 Si at 2.15 Å."}}, "hops": [{"hop": 1, "between": ["A", "A"], "largest_moves": "Ni by 1.5 Å", "r2SCAN_energies_along_it_eV": [0.0, 0.3, 0.79, 0.3, 0.0], "is_the_highest": true, "its_moments_or_occupations_change_on_the_way": true}], "a_sequence_of_hops_that_repeats": [1], "at_the_highest_saddle": "Nearest to the guest are 4 O at 1.90 to 1.96 Å."}, "r2SCAN_as_relaxed_by_sites_in_the_supercell_eV": {"96": 0.81, "324": 0.79, "96, for the larger cell's form and saddle": 0.81}, "structures": {"about": "The cells are the host's r²SCAN ones. The atoms are those within 4.5 Å of the guest, in Å from it, as r²SCAN relaxed them. The saddle needn't lie beside the lowest form.", "space_group": "I4_1/amd (141)", "conventional_cell_ang": [[6.624, 0.0, 0.0], [0.0, 6.624, 0.0], [0.0, 0.0, 5.988]], "supercell_ang": [[-9.935, 9.935, 8.982], [9.935, -9.935, 8.982], [9.935, 9.935, -8.982]], "lowest_form": ["Ni 0.00 0.00 0.00", "O -1.88 -0.31 -0.30", "O 1.88 -0.31 0.31", "O -0.42 1.65 1.15", "O 0.42 1.65 -1.15", "O 0.39 -1.39 -1.56", "O -0.39 -1.39 1.57", "Si 1.79 -1.60 -0.74", "Si -1.79 -1.60 0.74", "Zr -1.80 1.90 -0.80", "Zr 1.80 1.90 0.81", "O -1.69 0.58 -2.65", "O 1.69 0.58 2.65", "Zr -1.73 -1.56 -2.28", "Zr 1.73 -1.56 2.28", "Si 1.66 1.76 -2.24", "Si -1.66 1.76 2.24", "O 1.76 -2.77 0.36", "O -1.76 -2.77 -0.35", "O 2.87 1.83 -1.15", "O -2.87 1.83 1.16", "O 1.68 0.54 -3.30", "O -1.68 0.54 3.30", "O 2.89 -1.60 -1.89", "O -2.89 -1.60 1.89", "O -1.64 3.90 -0.32", "O 1.64 3.90 0.32", "O -1.68 3.01 -2.67", "O 1.68 3.01 2.68", "O -3.80 1.82 -1.19", "O 3.81 1.82 1.19", "O -0.43 -1.52 -4.11", "O 0.43 -1.52 4.12", "Zr 1.70 -1.53 -3.80", "Zr -1.70 -1.53 3.80", "O -3.78 -1.53 -1.84", "Si -1.66 1.78 -3.75", "O 3.78 -1.53 1.84", "Si 1.67 1.78 3.75"], "highest_saddle": ["Ni 0.00 0.00 0.00", "O -0.49 1.78 -0.46", "O 1.78 -0.49 0.46", "O -0.43 -1.64 -0.98", "O -1.64 -0.43 0.98", "O 1.57 0.46 -1.82", "O 0.46 1.57 1.82", "Si -1.77 -1.77 0.00", "Zr 1.86 1.86 0.00", "Si 1.71 -1.75 1.53", "Si -1.75 1.71 -1.53", "Zr 1.77 -1.75 -1.54", "Zr -1.75 1.77 1.54", "O 0.44 -1.68 2.53", "O -1.68 0.44 -2.53", "O 1.69 -2.91 0.40", "O -2.91 1.70 -0.40", "O -1.71 -2.90 1.11", "O -2.90 -1.71 -1.11", "Si 1.64 1.65 -2.96", "Si 1.65 1.64 2.96", "O 0.45 -1.65 -3.38", "O -1.65 0.45 3.38", "Zr -1.65 -1.68 3.04", "Zr -1.68 -1.65 -3.04", "O 1.71 2.90 -1.91", "O 2.90 1.71 1.91", "O 1.67 3.82 0.43", "O 3.82 1.67 -0.43", "O 2.91 -1.72 2.60", "O -1.72 2.91 -2.60", "O -1.66 3.78 1.08", "O 3.78 -1.66 -1.08", "O 1.66 0.42 4.03", "O 0.42 1.67 -4.03"]}, "warnings_in_any_run_including_those_set_aside": {"cutoff_below_recommended": "The cutoff of 420 eV is below the recommended 500 eV.", "changed_orbitals": "An atom's p, d or f electrons moved to other orbitals or atoms between two SCF runs.", "changed_spin": "The magnetic moment of an atom or the cell changed by 0.3 Bohr magnetons between two SCF runs.", "lost_moment": "An atom or the cell lost its initial magnetic moment.", "neb_electronic_states": "The barrier may be based on energies from two different electronic states.", "neb_end_point": "The last end point is at least 1.566 eV higher than another geometry on the same side of the energy maximum, so the barrier from this end point is underestimated."}, "run_times": ["a first look at one charge, with several r²SCAN relaxations side by side, in our DFT code (97 atoms): 333 s on 16 vCPUs (AMD EPYC).", "a stretch of the search, which is many r²SCAN relaxations and elastic bands, in our DFT code, 2 runs (97 atoms): 6,029 to 6,170 s each on 16 vCPUs (AMD EPYC).", "r²SCAN single point, in our DFT code, 4 runs (97 atoms): 17 to 36 s each on 16 vCPUs (AMD EPYC).", "a stretch of the search, which is many r²SCAN relaxations and elastic bands, in our DFT code (325 atoms): 1,917 s on 32 vCPUs (AMD EPYC).", "r²SCAN single point, at the higher cutoff and on the finer mesh, in our DFT code, 2 runs (325 atoms): 228 to 232 s each on 16 vCPUs (AMD EPYC).", "relaxations in r²SCAN and then in HSE06, in our DFT code (97 atoms): 211 s on 16 vCPUs (AMD EPYC).", "elastic bands in r²SCAN and then in HSE06, with their ends' relaxations, in our DFT code (97 atoms): 852 s on 16 vCPUs (AMD EPYC).", "HSE06 single point, in our DFT code (97 atoms): 125 s on 16 vCPUs (AMD EPYC)."]}